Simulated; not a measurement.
{"formula": "BaPt2BiAs", "space_group": "P2_1/m", "property": "plasma frequency and Fermi velocity", "method": {"name": "r²SCAN", "program": "The DFT code and BoltzTraP2 26.3.1", "known_error": "In our tests on 28 metals, its plasma frequencies missed the measured ones by 13% in the median and were mostly too high, most of all in the magnets Fe and FeSn, at 1.7 and 2.6 times the measured."}, "notes": ["BoltzTraP2 interpolated the bands from 1712 irreducible k-points. The sums over the Fermi surface are at 300 K, without spin–orbit coupling. The plasma frequency is Drude's, unscreened. All electrons are taken to have one mean free path λ, which isn't calculated. Correlations that make electrons heavier are left out."], "caution": "The crystal's structure or ground state is in some doubt; see the notes after the results.", "values": {"plasma_frequency_eV": 3.45, "rms_fermi_velocity_1e5_m_per_s": 4.1, "resistivity_times_mean_free_path_1e-16_ohm_m2": 19.2, "lowest_plasma_frequency_eV": 2.52, "highest_plasma_frequency_eV": 4.24, "resistivity_times_mean_free_path_along_best_axis_1e-16_ohm_m2": 12.5, "resistivity_times_mean_free_path_along_worst_axis_1e-16_ohm_m2": 34.5}, "structure": {"cell": {"a": 5.222, "b": 4.517, "c": 10.603, "beta": 85.52}, "sites": [["Ba", "2e", 0.2115, 0.25, 0.2795], ["Pt", "2e", 0.2792, 0.25, 0.8595], ["Pt", "2e", 0.6473, 0.25, 0.4669], ["Bi", "2e", 0.7543, 0.25, 0.9879], ["As", "2e", 0.2655, 0.25, 0.6297]], "relaxed_in": "r²SCAN", "starting_structure": "a calculated one from the Open Quantum Materials Database"}, "ground_state": {"method": "r²SCAN", "program": "dft", "energy_above_hull_meV_per_atom": 47, "magnetic_order": "none"}, "notes_on_the_results": {"notes": ["The plasma frequency is 4.24 eV along b, 3.38 at 4° from the normal to the bc plane and 2.52 at 4° from c, with a root mean square of 3.45. On their own k-mesh, these sums have 0.68 states per eV and atom at the Fermi level.", "The resistivity times λ is 12.5 × 10⁻¹⁶ Ω m² along b, 20.9 at 4° from the normal to the bc plane and 34.5 at 4° from c, with a harmonic mean of 19.2.", "The remaining notes are on the crystal's structure and ground state.", "The crystal's relaxation moved far from the starting structure."]}, "run_times": {"this_property": ["r²SCAN single point with band energies, 8 runs (10 atoms, 180 k-points): from 17 s to 61 s (both of those: bands at 320 k-points) on 16 vCPUs, summing to 4.2 min.", "BoltzTraP2, band interpolation and Boltzmann transport, 4 runs (10 atoms, 6 bands): from 2 s (91 irreducible k-points) to 12 s (1,712 irreducible k-points) on 4 vCPUs (Intel Xeon), summing to 21 s.", "Together these used 68 vCPU-minutes."]}}